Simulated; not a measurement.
{"material": "amorphous Si₈₈Zr₁₂ oxynitride with 72% N", "nominal_atomic_percent": {"N": 42.86, "O": 16.67, "Si": 35.62, "Zr": 4.86}, "how_its_cells_were_made": "The learned potential PET-MAD-S 1.6 cooled 6 melts of about 100 atoms (starting temperature 3600 to 4200 K) at 79 to 93 K/ps, with its pressure corrected to DFT's, to 45% of their starting temperature, and then to 300 K in a few ps. VASP, in r²SCAN+rVV10 without spin, then relaxed each glass's atoms and volume at 0 K. Springs kept the hot anions from pairing. So fast a quench leaves more disorder than a real glass has, and the composition may really crystallise or unmix.", "cell": "Number 4 of 6. One cell's values scatter about the glass's.", "atoms_in_the_cell": {"N": 42, "O": 17, "Si": 36, "Zr": 4}, "structure": {"method": "A learned potential's quench, last relaxed in r²SCAN+rVV10 by our DFT code.", "cubic_cell_side_angstrom": 10.62, "positions_angstrom": {"N": [[1.84, 10.41, 5.84], [8.73, 2.27, 9.15], [7.5, 7.05, 8.36], [3.47, 3.54, 3.89], [1.51, 8.95, 3.47], [2.69, 4.94, 1.35], [0.04, 0.72, 3.47], [3.65, 9.99, 1.8], [2.37, 5.91, 3.94], [3.83, 7.5, 2.33], [10.18, 3.37, 7.04], [3.61, 7.63, 5.31], [6.28, 3.16, 4.18], [0.9, 3.47, 2.65], [9.72, 7.29, 10.26], [7.35, 8.57, 0.01], [1.9, 10.5, 10.41], [4.68, 10.24, 10.11], [3.31, 2.11, 0.53], [9.04, 5.04, 8.97], [7.63, 4.96, 2.4], [10.03, 1.06, 6.14], [5.32, 9.14, 7.44], [0.42, 4.02, 9.94], [7.43, 2.28, 6.49], [6.53, 5.52, 10.42], [7.27, 7.7, 3.37], [5.19, 9.63, 4.26], [2.81, 5.14, 6.5], [5.12, 6.19, 8.05], [9.26, 9.25, 2.01], [9.71, 2.44, 1.35], [3.48, 0.51, 7.9], [6.26, 7.56, 5.83], [4.11, 7.03, 10.44], [2.19, 2.39, 6.16], [9.96, 9.12, 4.9], [5.1, 3.95, 1.65], [9.08, 3.01, 4.23], [10.07, 5.33, 1.22], [4.77, 3.62, 6.43], [1.31, 9.14, 8.3]], "O": [[8.05, 0.53, 0.38], [6.5, 9.82, 2.0], [4.1, 4.39, 9.71], [4.69, 1.27, 5.67], [5.06, 1.43, 2.78], [0.9, 7.24, 5.76], [7.88, 10.45, 4.02], [6.14, 1.19, 8.47], [10.24, 6.83, 3.41], [7.69, 5.35, 4.98], [1.82, 7.8, 0.96], [5.28, 5.91, 4.0], [2.84, 0.72, 3.78], [0.94, 1.18, 8.23], [7.2, 2.98, 0.51], [6.76, 3.95, 8.33], [9.29, 9.29, 8.67]], "Si": [[10.23, 2.35, 3.04], [5.01, 10.58, 8.46], [4.97, 5.79, 9.75], [8.49, 2.06, 0.24], [2.04, 0.03, 8.71], [2.25, 4.43, 2.99], [4.96, 3.05, 3.1], [8.43, 8.07, 9.38], [9.06, 2.44, 5.89], [5.89, 2.5, 5.71], [7.73, 4.1, 3.87], [10.08, 5.59, 10.19], [6.14, 7.56, 7.5], [6.67, 4.38, 1.14], [1.45, 10.57, 4.19], [6.77, 9.32, 3.58], [3.38, 0.49, 0.4], [7.94, 9.74, 1.09], [3.91, 6.73, 3.83], [4.26, 0.15, 3.26], [2.56, 8.7, 2.2], [3.05, 6.57, 1.03], [0.15, 3.79, 1.07], [3.2, 3.62, 5.59], [4.34, 5.01, 7.21], [6.72, 6.58, 4.51], [3.76, 3.66, 0.57], [2.32, 6.5, 5.58], [3.11, 0.91, 6.27], [9.43, 10.07, 3.56], [7.42, 5.35, 8.93], [9.85, 3.55, 8.72], [0.65, 2.04, 6.86], [4.93, 8.68, 5.71], [0.35, 7.91, 4.33], [7.26, 2.36, 8.22]], "Zr": [[8.9, 6.87, 2.0], [10.53, 9.8, 6.8], [5.25, 8.68, 0.62], [0.5, 8.97, 10.08]]}}, "density": {"method": "The volume that VASP's r²SCAN+rVV10 gave after the learned potential's quench.", "known_error": "It was 4% from the measured density (root mean square) in 45 oxide glasses and dense films.", "g_per_cm3": 3.1}, "thermal_conductivity": {"method": "Calculated by the harmonic theory of Allen and Feldman, in r²SCAN+rVV10 without spin, by our plane-wave PAW DFT code. That relaxed the cell's atoms again at its volume, to 0.003 eV/Å, and found its force constants by perturbation theory, at 500 eV and Γ. They were interpolated to 4×4×4 wavevectors, with the long-ranged forces of the Born charges. A mode's diffusivity sums its couplings to the others by the heat flux, and we gave that sum's delta function a Gaussian's standard deviation of 1.8 meV, which is four spacings of the lower half of the modes. The modes have Bose–Einstein statistics, and the structure is frozen at every temperature. Anharmonicity, the long free paths of sound waves, any electrons' heat and a film's interfaces are left out.", "known_error": "It usually reads low, and it failed its check on films. For about 55 bulk oxide glasses at room temperature, it gave a median 0.8 of the measured value, and 0.65 to 1.1 for eight in ten. About a quarter of those were measured as diffusivities, which we multiplied by our own heat capacities. For 19 oxide and nitride films the median was 0.8 too, but that range was 0.5 to 1.6, and it predicted the changes between one laboratory's films no better than assuming none. In–Zn and In–Ga–Zn oxides read 0.45 to 0.75, and no oxide of Hf or Zr could be checked. Other temperatures are nearly unchecked, and the cold values can be much lower still, as Si₃N₄'s was at 100 K.", "at_300_k_w_per_m_k": 1.04, "along_x_y_and_z_at_300_k_w_per_m_k": [1.03, 1.05, 1.04], "by_temperature_w_per_m_k": {"100 K": 0.393, "150 K": 0.619, "200 K": 0.797, "250 K": 0.933, "300 K": 1.04, "400 K": 1.18, "500 K": 1.27, "600 K": 1.33}}, "dielectric_response": {"method": "Perturbation theory in r²SCAN+rVV10 by our DFT code, on a shifted 2×2×2 mesh, with the ions' part from the harmonic modes at Γ. One soft mode can dominate that part in a cell.", "known_error": "These weren't themselves checked against measurements. In 356 oxide cells both constants were a median 2% above those of a method in VASP, whose static constant erred by about 25% against measured oxides. That one was 1.6 to 1.8 times too high for five of nine films with much La or Zr, and only 0.4 to 0.6 of the four highest measured constants, those of Nb₂O₅, SrTa₂O₆, LaLuO₃ and a bismuth borate.", "electronic_dielectric_constant": 3.8, "static_dielectric_constant": 8.33, "mean_born_charges_e": {"N": -2.39, "O": -2.03, "Si": 3.25, "Zr": 4.45}}, "run_times": ["r²SCAN+rVV10 relaxation, perturbation theory with a field and Allen–Feldman sums in our DFT code (99 atoms): 406 s on 16 vCPUs (AMD EPYC)."]}